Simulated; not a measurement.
{"material": "amorphous Zr₀.₆Hf₀.₄O₂ on Ge", "family": "amorphous insulators on silicon, germanium and other cubic channels", "design": {"channel": "Ge", "host": "Zr", "guest": "Hf", "share": 0.4, "nitrogen": 0}, "what": "one periodic stack of amorphous Zr₀.₆Hf₀.₄O₂ and Ge(001), with two interfaces", "formula": "Hf16Zr24Ge88O96", "method": "A stack is periodic, with two abrupt interfaces on Ge(001), and has no native oxide, interlayer, hydrogen or fixed charge. The insulator has just enough extra anions to take the electrons of the faces' cut bonds. The insulator was melted and quenched between the faces by the learned potential PET-MAD, with every mass set to 25 u, under restraints that keep the channel whole, its back bonds free of anions, the anions apart and the film unpolarised. Then r²SCAN relaxed it for up to about eight steps at one k-point, with the channel's inner planes held, and lined up the two sides by the potentials at their atoms. The insulator's edges are medians over 6 cells of the glass alone, which PET-MAD quenched and r²SCAN relaxed. They are from PBE0 with 1/ε∞ of exact exchange, in one snapshot of PET-MAD's zero-point and 300 K vibrations. The channel's edges are HSE06's at r²SCAN's lattice, with the valence edge raised as spin–orbit coupling raises r²SCAN's. The code is our DFT code, but for the channel's lattice and spin–orbit shift and the glass's ε∞, which are VASP's.", "check_against_measurements": {"summary": "This method failed its check, against internal photoemission from one group on 12 channels and photoemission from seven groups on silicon. Between channels, a change in the insulator's conduction edge over the channel's valence edge was 0.68 eV off (root mean square), where 0.5 was allowed and predicting no change gives 0.70. A change of insulator was 0.69 eV off for electrons, against 0.64, and 0.87 for holes, against 0.92. Without silica, both were about twice as far off as predicting no change. Against internal photoemission, the conduction edges of insulators other than silica lay 0.5 eV too low on silicon, on average, and 0.5 eV too high on germanium. Barriers for holes were 0.7 eV too high on average, and Al₂O₃'s and HfO₂'s on silicon 0.9 to 2.3 eV too high. Nine of the alloy channels weren't compared, SiGe among them. The channel's gap, which the barrier for electrons subtracts, is unchecked, as are the density, the permittivity and the bonds.", "properties": {}}, "caveats": ["The potential feels no long-range field, and it sets where the ions near the interface end up, and so the interface's dipole. Melting eight pairs again in r²SCAN moved their mean barriers by up to 0.7 eV, and the standard errors leave that out.", "A stack has a gap if r²SCAN gives it over 0.3 eV at its one k-point. The others are averaged in, and the mean is unsound if they are the majority.", "By our own rule, a cell is partly crystallised if its cations' strongest Bragg peak is over half a perfect crystal's. Glassy ones have 0.15 to 0.4 of it, and some lie between.", "The hybrid's gaps of these glasses can miss those of real films by about 2 eV either way. Silica's is 9.9 eV against a measured 8.9 (Afanas'ev and Stesmans, 2000)."], "this_stack": {"electron_barrier_ev": 2.244, "hole_barrier_ev": 2.771, "r2scan_gap_at_one_k_point_ev": 0.836}, "mean_of_all_stacks": {"electron_barrier_ev": 2.233, "hole_barrier_ev": 2.783, "percent_with_a_gap": 100.0}, "partly_crystallised": false, "strongest_bragg_peak_of_the_cations": 0.194, "mean_atom_of_the_channel_faces": {"bonds_to_insulator_anions": 2.0, "bonds_to_insulator_cations": 0.0, "bonds_along_the_face": 0.0, "share_with_under_four_bonds": 0.0}, "largest_force_left_ev_angstrom": 0.12, "quench_ps": 13.8, "structure_from_learned_potential": {"lattice_angstrom": [[11.361, 0.0, 0.0], [0.0, 11.361, 0.0], [0.0, 0.0, 30.338]], "sites_fractional": [["Ge", 0.0104, 0.0178, 0.4713], ["Ge", 0.2191, 0.2311, 0.4638], ["Ge", 0.9627, 0.4645, 0.4675], ["Ge", 0.2769, 0.7636, 0.4722], ["Ge", 0.4894, 0.9842, 0.4765], ["Ge", 0.7461, 0.2651, 0.464], ["Ge", 0.528, 0.5201, 0.4578], ["Ge", 0.7598, 0.7235, 0.4762], ["Ge", 0.1142, 0.373, 0.4197], ["Ge", 0.3781, 0.122, 0.4254], ["Ge", 0.1246, 0.8717, 0.4272], ["Ge", 0.3759, 0.6314, 0.4197], ["Ge", 0.6285, 0.3763, 0.4131], ["Ge", 0.8691, 0.1221, 0.4232], ["Ge", 0.6347, 0.8708, 0.4301], ["Ge", 0.8768, 0.6191, 0.4207], ["Ge", 0.9935, 0.2455, 0.3742], ["Ge", 0.25, 0.9972, 0.3776], ["Ge", 0.0026, 0.7502, 0.3771], ["Ge", 0.248, 0.5001, 0.376], ["Ge", 0.4954, 0.2464, 0.3748], ["Ge", 0.7473, 0.9955, 0.3775], ["Ge", 0.5061, 0.7561, 0.3763], ["Ge", 0.7534, 0.5042, 0.3714], ["Ge", 0.125, 0.125, 0.3277], ["Ge", 0.375, 0.375, 0.3277], ["Ge", 0.125, 0.625, 0.3277], ["Ge", 0.375, 0.875, 0.3277], ["Ge", 0.625, 0.125, 0.3277], ["Ge", 0.875, 0.375, 0.3277], ["Ge", 0.625, 0.625, 0.3277], ["Ge", 0.875, 0.875, 0.3277], ["Ge", 0.0, 0.0, 0.2809], ["Ge", 0.25, 0.25, 0.2809], ["Ge", 0.0, 0.5, 0.2809], ["Ge", 0.25, 0.75, 0.2809], ["Ge", 0.5, 0.0, 0.2809], ["Ge", 0.75, 0.25, 0.2809], ["Ge", 0.5, 0.5, 0.2809], ["Ge", 0.75, 0.75, 0.2809], ["Ge", 0.125, 0.375, 0.234], ["Ge", 0.375, 0.125, 0.234], ["Ge", 0.125, 0.875, 0.234], ["Ge", 0.375, 0.625, 0.234], ["Ge", 0.625, 0.375, 0.234], ["Ge", 0.875, 0.125, 0.234], ["Ge", 0.625, 0.875, 0.234], ["Ge", 0.875, 0.625, 0.234], ["Ge", 0.0, 0.25, 0.1872], ["Ge", 0.25, 0.0, 0.1872], ["Ge", 0.0, 0.75, 0.1872], ["Ge", 0.25, 0.5, 0.1872], ["Ge", 0.5, 0.25, 0.1872], ["Ge", 0.75, 0.0, 0.1872], ["Ge", 0.5, 0.75, 0.1872], ["Ge", 0.75, 0.5, 0.1872], ["Ge", 0.125, 0.125, 0.1404], ["Ge", 0.375, 0.375, 0.1404], ["Ge", 0.125, 0.625, 0.1404], ["Ge", 0.375, 0.875, 0.1404], ["Ge", 0.625, 0.125, 0.1404], ["Ge", 0.875, 0.375, 0.1404], ["Ge", 0.625, 0.625, 0.1404], ["Ge", 0.875, 0.875, 0.1404], ["Ge", 0.9991, 0.0023, 0.0946], ["Ge", 0.2589, 0.2453, 0.0917], ["Ge", 0.0104, 0.4964, 0.0919], ["Ge", 0.2483, 0.7505, 0.0919], ["Ge", 0.5086, 0.9979, 0.0911], ["Ge", 0.7495, 0.2494, 0.0939], ["Ge", 0.5033, 0.5035, 0.0938], ["Ge", 0.7536, 0.7451, 0.0902], ["Ge", 0.146, 0.3775, 0.044], ["Ge", 0.3951, 0.1309, 0.0431], ["Ge", 0.1335, 0.8935, 0.0475], ["Ge", 0.3778, 0.6238, 0.0464], ["Ge", 0.6435, 0.391, 0.0481], ["Ge", 0.8654, 0.1156, 0.0482], ["Ge", 0.6355, 0.8766, 0.0415], ["Ge", 0.8928, 0.6252, 0.0439], ["Ge", 0.0045, 0.241, 0.0116], ["Ge", 0.2813, 0.9918, 0.9973], ["Ge", 0.9983, 0.7799, 0.0029], ["Ge", 0.2962, 0.4792, 0.9927], ["Ge", 0.5144, 0.2806, 0.0013], ["Ge", 0.7792, 0.978, 0.9899], ["Ge", 0.4824, 0.7679, 0.0017], ["Ge", 0.8058, 0.4696, 0.9952], ["O", 0.1245, 0.7325, 0.825], ["Hf", 0.562, 0.8905, 0.5905], ["O", 0.3541, 0.9759, 0.668], ["Zr", 0.4746, 0.1001, 0.6893], ["O", 0.6628, 0.7518, 0.8707], ["O", 0.5833, 0.3772, 0.5839], ["O", 0.5345, 0.7315, 0.5574], ["Hf", 0.6193, 0.3275, 0.7178], ["Zr", 0.1586, 0.4444, 0.7523], ["Hf", 0.8568, 0.588, 0.7308], ["O", 0.6994, 0.5439, 0.8197], ["O", 0.4797, 0.9214, 0.901], ["O", 0.8858, 0.6997, 0.864], ["Zr", 0.5653, 0.1882, 0.5618], ["O", 0.0784, 0.27, 0.609], ["Zr", 0.7989, 0.8174, 0.8207], ["Hf", 0.2244, 0.9632, 0.718], ["Zr", 0.5727, 0.6196, 0.7795], ["O", 0.5205, 0.4466, 0.7602], ["O", 0.3942, 0.1565, 0.8244], ["O", 0.2725, 0.3112, 0.7713], ["Zr", 0.3233, 0.6483, 0.7013], ["O", 0.745, 0.2882, 0.8874], ["O", 0.4067, 0.24, 0.5882], ["Hf", 0.918, 0.9063, 0.7034], ["Zr", 0.005, 0.5915, 0.8255], ["O", 0.8874, 0.869, 0.9772], ["O", 0.6582, 0.4191, 0.6632], ["O", 0.3759, 0.39, 0.8615], ["O", 0.9081, 0.3429, 0.9794], ["Zr", 0.9411, 0.083, 0.7873], ["O", 0.375, 0.8803, 0.4848], ["O", 0.8871, 0.9056, 0.7666], ["O", 0.1135, 0.1293, 0.4851], ["Hf", 0.4352, 0.3277, 0.8009], ["O", 0.2614, 0.5267, 0.9399], ["O", 0.5859, 0.5169, 0.9006], ["O", 0.2693, 0.5838, 0.7614], ["O", 0.544, 0.967, 0.7298], ["O", 0.3366, 0.0855, 0.7437], ["O", 0.7375, 0.9382, 0.5875], ["O", 0.639, 0.2251, 0.5028], ["Zr", 0.7604, 0.3684, 0.6149], ["Hf", 0.4368, 0.3976, 0.6295], ["O", 0.3757, 0.9203, 0.8164], ["O", 0.1395, 0.5687, 0.686], ["Zr", 0.3512, 0.7073, 0.5804], ["Hf", 0.2335, 0.2503, 0.5728], ["O", 0.5297, 0.0199, 0.5323], ["Zr", 0.3772, 0.0564, 0.8871], ["O", 0.0565, 0.2142, 0.7956], ["O", 0.9918, 0.4999, 0.7623], ["O", 0.8873, 0.4479, 0.853], ["O", 0.2029, 0.1045, 0.8616], ["O", 0.4083, 0.3761, 0.9744], ["Hf", 0.9113, 0.8984, 0.5787], ["O", 0.368, 0.8657, 0.9858], ["O", 0.4767, 0.7061, 0.7299], ["O", 0.9196, 0.4625, 0.621], ["O", 0.8523, 0.2388, 0.6518], ["O", 0.7532, 0.5204, 0.5703], ["Zr", 0.5012, 0.0331, 0.7911], ["Zr", 0.7487, 0.081, 0.6416], ["Hf", 0.9176, 0.5923, 0.5692], ["O", 0.5231, 0.7046, 0.9516], ["O", 0.9282, 0.7126, 0.6934], ["O", 0.5584, 0.0597, 0.6226], ["O", 0.2521, 0.3064, 0.5125], ["O", 0.7514, 0.917, 0.6836], ["O", 0.6206, 0.0422, 0.8378], ["O", 0.0661, 0.1403, 0.9748], ["O", 0.6547, 0.796, 0.7817], ["O", 0.725, 0.1992, 0.5888], ["O", 0.9396, 0.086, 0.7186], ["O", 0.1253, 0.0084, 0.7716], ["Hf", 0.546, 0.3446, 0.901], ["O", 0.645, 0.6109, 0.487], ["O", 0.3767, 0.8817, 0.5853], ["Zr", 0.0194, 0.1857, 0.6672], ["O", 0.4443, 0.5589, 0.5958], ["O", 0.531, 0.2056, 0.7591], ["O", 0.2626, 0.401, 0.6117], ["O", 0.0808, 0.578, 0.888], ["O", 0.0901, 0.8694, 0.6863], ["Hf", 0.5828, 0.5526, 0.5534], ["O", 0.3883, 0.5042, 0.6792], ["Zr", 0.7569, 0.0996, 0.8764], ["O", 0.5901, 0.3252, 0.8351], ["Zr", 0.2962, 0.7567, 0.8059], ["O", 0.1463, 0.4674, 0.8206], ["O", 0.9116, 0.7377, 0.6081], ["O", 0.9517, 0.9719, 0.5216], ["Zr", 0.0876, 0.082, 0.912], ["O", 0.1591, 0.078, 0.6649], ["O", 0.0873, 0.3372, 0.6955], ["Hf", 0.4868, 0.7557, 0.8909], ["O", 0.09, 0.5924, 0.5986], ["O", 0.693, 0.6421, 0.722], ["O", 0.7425, 0.031, 0.9373], ["O", 0.762, 0.3971, 0.7503], ["O", 0.0907, 0.7234, 0.9625], ["O", 0.0673, 0.9151, 0.9006], ["Zr", 0.072, 0.7212, 0.646], ["O", 0.8799, 0.6819, 0.7832], ["Zr", 0.2319, 0.9609, 0.6151], ["Zr", 0.2079, 0.4438, 0.8842], ["O", 0.4619, 0.2763, 0.6782], ["O", 0.8602, 0.9808, 0.8428], ["O", 0.2233, 0.0796, 0.5709], ["O", 0.8534, 0.3622, 0.4876], ["O", 0.2623, 0.6971, 0.5243], ["O", 0.8159, 0.5027, 0.9375], ["O", 0.6182, 0.2835, 0.9586], ["O", 0.2648, 0.7323, 0.641], ["O", 0.4823, 0.4702, 0.5093], ["O", 0.6575, 0.1622, 0.6907], ["Zr", 0.1015, 0.4409, 0.6374], ["O", 0.2712, 0.8079, 0.7415], ["O", 0.8103, 0.1922, 0.8081], ["O", 0.5594, 0.8054, 0.6469], ["O", 0.3014, 0.7538, 0.8816], ["O", 0.0018, 0.5306, 0.5169], ["O", 0.4524, 0.6736, 0.8248], ["Zr", 0.9168, 0.3413, 0.9086], ["O", 0.9227, 0.0109, 0.6336], ["O", 0.9314, 0.1645, 0.8946], ["O", 0.4565, 0.19, 0.9093], ["O", 0.0934, 0.8601, 0.5969], ["O", 0.8354, 0.735, 0.5274], ["Hf", 0.7576, 0.3597, 0.8164], ["Zr", 0.7375, 0.5928, 0.8839], ["Hf", 0.218, 0.1459, 0.7963], ["O", 0.2597, 0.0382, 0.9415], ["Zr", 0.1307, 0.751, 0.8994], ["Hf", 0.6171, 0.8109, 0.7084], ["O", 0.0957, 0.3242, 0.9052]]}, "structure_after_r2scan": {"lattice_angstrom": [[11.361, 0.0, 0.0], [0.0, 11.361, 0.0], [0.0, 0.0, 30.338]], "sites_fractional": [["Ge", 0.0063, 0.0148, 0.4711], ["Ge", 0.2143, 0.2271, 0.464], ["Ge", 0.9585, 0.4623, 0.467], ["Ge", 0.2722, 0.762, 0.4702], ["Ge", 0.4819, 0.9798, 0.4749], ["Ge", 0.7435, 0.2634, 0.463], ["Ge", 0.5237, 0.5183, 0.4561], ["Ge", 0.7512, 0.7208, 0.4753], ["Ge", 0.1131, 0.3714, 0.4204], ["Ge", 0.375, 0.1216, 0.4258], ["Ge", 0.1206, 0.8704, 0.4269], ["Ge", 0.3741, 0.6312, 0.4189], ["Ge", 0.6268, 0.3755, 0.4128], ["Ge", 0.8671, 0.1201, 0.4233], ["Ge", 0.6313, 0.871, 0.4301], ["Ge", 0.8734, 0.6176, 0.421], ["Ge", 0.9921, 0.2447, 0.3741], ["Ge", 0.2482, 0.996, 0.3772], ["Ge", 0.0003, 0.7484, 0.3763], ["Ge", 0.2463, 0.4984, 0.3753], ["Ge", 0.4935, 0.245, 0.3742], ["Ge", 0.7462, 0.9949, 0.3765], ["Ge", 0.5055, 0.7553, 0.3755], ["Ge", 0.7519, 0.5032, 0.3709], ["Ge", 0.125, 0.125, 0.3277], ["Ge", 0.375, 0.375, 0.3277], ["Ge", 0.125, 0.625, 0.3277], ["Ge", 0.375, 0.875, 0.3277], ["Ge", 0.625, 0.125, 0.3277], ["Ge", 0.875, 0.375, 0.3277], ["Ge", 0.625, 0.625, 0.3277], ["Ge", 0.875, 0.875, 0.3277], ["Ge", 0.0, 0.0, 0.2809], ["Ge", 0.25, 0.25, 0.2809], ["Ge", 0.0, 0.5, 0.2809], ["Ge", 0.25, 0.75, 0.2809], ["Ge", 0.5, 0.0, 0.2809], ["Ge", 0.75, 0.25, 0.2809], ["Ge", 0.5, 0.5, 0.2809], ["Ge", 0.75, 0.75, 0.2809], ["Ge", 0.125, 0.375, 0.234], ["Ge", 0.375, 0.125, 0.234], ["Ge", 0.125, 0.875, 0.234], ["Ge", 0.375, 0.625, 0.234], ["Ge", 0.625, 0.375, 0.234], ["Ge", 0.875, 0.125, 0.234], ["Ge", 0.625, 0.875, 0.234], ["Ge", 0.875, 0.625, 0.234], ["Ge", 0.0, 0.25, 0.1872], ["Ge", 0.25, 0.0, 0.1872], ["Ge", 0.0, 0.75, 0.1872], ["Ge", 0.25, 0.5, 0.1872], ["Ge", 0.5, 0.25, 0.1872], ["Ge", 0.75, 0.0, 0.1872], ["Ge", 0.5, 0.75, 0.1872], ["Ge", 0.75, 0.5, 0.1872], ["Ge", 0.125, 0.125, 0.1404], ["Ge", 0.375, 0.375, 0.1404], ["Ge", 0.125, 0.625, 0.1404], ["Ge", 0.375, 0.875, 0.1404], ["Ge", 0.625, 0.125, 0.1404], ["Ge", 0.875, 0.375, 0.1404], ["Ge", 0.625, 0.625, 0.1404], ["Ge", 0.875, 0.875, 0.1404], ["Ge", 0.997, 0.0029, 0.0948], ["Ge", 0.2563, 0.247, 0.0921], ["Ge", 0.0071, 0.4976, 0.0923], ["Ge", 0.2465, 0.7512, 0.0925], ["Ge", 0.5055, 0.9988, 0.0913], ["Ge", 0.7477, 0.25, 0.0948], ["Ge", 0.5012, 0.5045, 0.094], ["Ge", 0.7508, 0.7452, 0.0907], ["Ge", 0.1384, 0.3763, 0.0444], ["Ge", 0.3883, 0.1296, 0.043], ["Ge", 0.1279, 0.8908, 0.0474], ["Ge", 0.3722, 0.6224, 0.0463], ["Ge", 0.6384, 0.388, 0.0489], ["Ge", 0.8609, 0.116, 0.0485], ["Ge", 0.6298, 0.8745, 0.0417], ["Ge", 0.8866, 0.6235, 0.0438], ["Ge", 0.998, 0.2406, 0.0119], ["Ge", 0.2739, 0.9897, 0.9981], ["Ge", 0.9912, 0.7792, 0.0035], ["Ge", 0.2856, 0.4771, 0.9941], ["Ge", 0.5061, 0.2818, 0.0029], ["Ge", 0.7718, 0.9782, 0.9911], ["Ge", 0.4761, 0.7657, 0.0021], ["Ge", 0.7967, 0.4668, 0.9958], ["O", 0.1077, 0.7242, 0.8241], ["Hf", 0.5458, 0.8855, 0.5894], ["O", 0.3361, 0.9673, 0.6676], ["Zr", 0.4576, 0.0914, 0.6872], ["O", 0.6471, 0.7448, 0.8702], ["O", 0.571, 0.3718, 0.5821], ["O", 0.5198, 0.7255, 0.557], ["Hf", 0.5999, 0.3183, 0.7175], ["Zr", 0.142, 0.4377, 0.7518], ["Hf", 0.8416, 0.582, 0.7299], ["O", 0.6816, 0.5363, 0.8193], ["O", 0.4613, 0.9108, 0.901], ["O", 0.8695, 0.6934, 0.8633], ["Zr", 0.5536, 0.1859, 0.5588], ["O", 0.0628, 0.2651, 0.6086], ["Zr", 0.7823, 0.811, 0.8196], ["Hf", 0.2077, 0.9569, 0.7178], ["Zr", 0.5567, 0.6111, 0.778], ["O", 0.502, 0.439, 0.7602], ["O", 0.378, 0.149, 0.8245], ["O", 0.2544, 0.3036, 0.772], ["Zr", 0.3077, 0.6422, 0.7002], ["O", 0.7275, 0.2803, 0.8873], ["O", 0.3953, 0.2353, 0.5874], ["Hf", 0.9023, 0.9007, 0.7022], ["Zr", 0.988, 0.5848, 0.8248], ["O", 0.8813, 0.8706, 0.9786], ["O", 0.6352, 0.4089, 0.6619], ["O", 0.3583, 0.3814, 0.8624], ["O", 0.8973, 0.3411, 0.98], ["Zr", 0.9239, 0.0748, 0.7869], ["O", 0.3678, 0.8783, 0.485], ["O", 0.8726, 0.8977, 0.7657], ["O", 0.1089, 0.126, 0.4856], ["Hf", 0.4181, 0.3199, 0.801], ["O", 0.244, 0.5171, 0.941], ["O", 0.5685, 0.5129, 0.9], ["O", 0.2547, 0.5755, 0.7606], ["O", 0.5268, 0.9609, 0.7288], ["O", 0.3209, 0.0781, 0.7438], ["O", 0.7221, 0.9321, 0.5872], ["O", 0.6337, 0.2247, 0.5017], ["Zr", 0.7445, 0.3623, 0.6144], ["Hf", 0.4264, 0.3919, 0.6291], ["O", 0.359, 0.9125, 0.8154], ["O", 0.1252, 0.5613, 0.6863], ["Zr", 0.337, 0.7008, 0.5786], ["Hf", 0.2217, 0.2456, 0.5732], ["O", 0.5211, 0.0166, 0.5309], ["Zr", 0.3641, 0.0503, 0.8874], ["O", 0.0395, 0.2041, 0.7977], ["O", 0.9746, 0.4926, 0.7616], ["O", 0.8686, 0.4408, 0.8531], ["O", 0.1893, 0.0983, 0.8624], ["O", 0.3967, 0.3736, 0.9769], ["Hf", 0.8951, 0.8909, 0.5766], ["O", 0.3613, 0.8642, 0.9881], ["O", 0.4598, 0.7015, 0.73], ["O", 0.9024, 0.4574, 0.622], ["O", 0.8345, 0.2323, 0.6517], ["O", 0.7388, 0.5159, 0.5703], ["Zr", 0.4847, 0.0261, 0.7903], ["Zr", 0.7316, 0.0736, 0.6408], ["Hf", 0.9024, 0.5871, 0.5691], ["O", 0.5093, 0.7003, 0.9515], ["O", 0.9135, 0.7067, 0.6933], ["O", 0.542, 0.0522, 0.6224], ["O", 0.2432, 0.3021, 0.5134], ["O", 0.7351, 0.9112, 0.6838], ["O", 0.6005, 0.0379, 0.839], ["O", 0.0564, 0.1387, 0.975], ["O", 0.6387, 0.7908, 0.7809], ["O", 0.7091, 0.1926, 0.5883], ["O", 0.9237, 0.0798, 0.7183], ["O", 0.1086, 0.001, 0.7715], ["Hf", 0.5285, 0.3402, 0.9013], ["O", 0.6374, 0.6089, 0.4868], ["O", 0.3612, 0.8756, 0.5848], ["Zr", 0.0026, 0.179, 0.6659], ["O", 0.4279, 0.5497, 0.5931], ["O", 0.5165, 0.1998, 0.7603], ["O", 0.2492, 0.3918, 0.6142], ["O", 0.063, 0.5724, 0.888], ["O", 0.0753, 0.8631, 0.6851], ["Hf", 0.5692, 0.5469, 0.5519], ["O", 0.3814, 0.5028, 0.6779], ["Zr", 0.74, 0.0927, 0.8765], ["O", 0.5723, 0.3214, 0.8355], ["Zr", 0.2803, 0.7483, 0.8048], ["O", 0.1289, 0.4615, 0.8203], ["O", 0.8966, 0.7321, 0.6082], ["O", 0.9431, 0.9694, 0.5212], ["Zr", 0.0727, 0.0772, 0.9123], ["O", 0.1418, 0.0712, 0.665], ["O", 0.0706, 0.3293, 0.6955], ["Hf", 0.471, 0.7458, 0.8902], ["O", 0.0738, 0.5839, 0.5988], ["O", 0.677, 0.636, 0.7216], ["O", 0.7285, 0.027, 0.9386], ["O", 0.7424, 0.3878, 0.75], ["O", 0.0797, 0.7217, 0.9619], ["O", 0.0523, 0.9107, 0.9001], ["Zr", 0.0564, 0.7146, 0.6453], ["O", 0.8618, 0.6735, 0.7826], ["Zr", 0.2149, 0.9537, 0.6148], ["Zr", 0.1897, 0.4385, 0.8844], ["O", 0.4417, 0.2683, 0.6786], ["O", 0.8417, 0.9738, 0.8423], ["O", 0.2094, 0.0753, 0.5719], ["O", 0.8499, 0.3597, 0.4874], ["O", 0.2522, 0.6932, 0.5221], ["O", 0.7983, 0.4981, 0.938], ["O", 0.6052, 0.2855, 0.9588], ["O", 0.2492, 0.7232, 0.6397], ["O", 0.474, 0.465, 0.5067], ["O", 0.64, 0.1544, 0.6905], ["Zr", 0.0861, 0.4336, 0.6374], ["O", 0.2541, 0.8006, 0.7407], ["O", 0.7944, 0.1853, 0.809], ["O", 0.5432, 0.8, 0.646], ["O", 0.2848, 0.7425, 0.8808], ["O", 0.9897, 0.5296, 0.5172], ["O", 0.4375, 0.6669, 0.8236], ["Zr", 0.8978, 0.3347, 0.9088], ["O", 0.9057, 0.0038, 0.6332], ["O", 0.9145, 0.1573, 0.8964], ["O", 0.4457, 0.1819, 0.9101], ["O", 0.0774, 0.8529, 0.5958], ["O", 0.824, 0.7352, 0.5276], ["Hf", 0.7396, 0.3526, 0.8161], ["Zr", 0.7215, 0.5866, 0.8831], ["Hf", 0.2012, 0.1375, 0.7968], ["O", 0.247, 0.0312, 0.942], ["Zr", 0.1142, 0.7458, 0.8984], ["Hf", 0.5999, 0.8051, 0.7075], ["O", 0.0768, 0.3196, 0.905]]}, "definitions": "The barrier for holes is the channel's valence edge less the insulator's, and that for electrons is the insulator's conduction edge less the channel's. By our own rule, the glass's valence edge passes over one filled level for every 20 anions, which in oxides usually puts it 0.2 to 0.7 eV under the highest, and with nitrogen can put it further. Its conduction edge passes over up to as many empty levels that are spread over fewer than ten atoms.", "run_times": ["r²SCAN and HSE06 on the channel's crystal in our DFT code (8 atoms): 44 s on 16 vCPUs (Intel Xeon).", "melt, quench and vibrations of the glass with PET-MAD, 6 runs (99 atoms): 1,718 to 1,877 s each on 4 vCPUs (AMD EPYC).", "r²SCAN relaxation of the glass in our DFT code, 6 runs (99 atoms): 141 to 843 s each on 16 vCPUs (AMD EPYC, Intel Xeon).", "levels of the glass in our DFT code, once with HSE06 and twice with dielectric-dependent PBE0, 6 runs (99 atoms): 269 to 452 s each on 16 vCPUs (AMD EPYC).", "melt and quench of the insulator on the channel with PET-MAD, 10 runs (224 atoms): 1,155 to 3,379 s each on 16 vCPUs (AMD EPYC).", "r²SCAN relaxation of the stack in our DFT code, 10 runs (224 atoms): 191 to 580 s each on 16 vCPUs (AMD EPYC, Intel Xeon)."]}